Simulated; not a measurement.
{"material": "amorphous Zr₀.₇Ta₀.₃O₂.₁₅ on 4H-SiC", "family": "amorphous insulators on GaN and silicon carbide", "design": {"channel": "4H-SiC", "host": "Zr", "guest": "Ta", "share": 0.3, "nitrogen": 0}, "what": "one cell of amorphous Zr₀.₇Ta₀.₃O₂.₁₅", "formula": "Ta10Zr23O71", "method": "Quenched from the melt with the learned potential PET-MAD, which also gave the vibrations, and relaxed with its cell in r²SCAN (our DFT code). The gap with vibrations is from one snapshot, so its difference from the gap at rest is noisy. A gap is at Γ. It passes over one filled level for every 20 anions, and up to as many empty ones that are spread over fewer than ten atoms. The optical permittivity is from r²SCAN in VASP.", "check_against_measurements": {"summary": "Barriers for holes were compared with 18 photoemission values from three groups, mostly of simple oxides on GaN. A change of insulator within one group's values was 0.63 eV off, against 1.03 eV for predicting no change, but among the metal oxides alone it was hardly better than predicting no change. Barriers for electrons failed the same check (1.6 eV off, no better than no change), and oxynitrides, the interface's own dipole and the other properties are unchecked.", "properties": {"barrier for holes": {"bar": "missed, with an error in a change of 0.63 eV, where 0.5 was allowed and predicting no change gives 1.03", "least_change_taken_as_resolved": "0.65 eV"}}, "failed": {"barrier for electrons": "an error in a change of 1.63 eV, against a bar of 0.50 and 1.60 for predicting no change"}}, "known_limit": "Against 12 measured cases on GaN and SiC, ten of this method's conduction edges were within about 0.8 eV, as often high as low. MgO's was about 3 eV too low, and that of an oxide of Al and Ti 1.5 eV too high. So a change in the barrier for electrons between insulators was no better than predicting none.", "caveats": ["By our own rule, a cell is partly crystallised if its cations' strongest Bragg peak is over half a perfect crystal's. Glassy ones have 0.15 to 0.4 of it, and some lie between.", "The hybrid's gaps of these glasses can miss those of real films by about 2 eV either way. Silica's is 9.9 eV against a measured 8.9 (Afanas'ev and Stesmans, 2000), and MgO's barriers on GaN are 2.3 eV for holes and 0.1 for electrons, against a measured 1.2 and 2.8 (Supardan and colleagues, 2019)."], "quench_ps": 13.8, "partly_crystallised": false, "density_g_cm3": 5.912, "optical_permittivity_zz": 4.327, "gap_ev": {"r2scan": 4.193, "hse06": 5.28, "dielectric_dependent_pbe0": 5.869, "dielectric_dependent_pbe0_with_vibrations": 5.53}, "cations": {"Ta": {"anions_around": 5.6, "median_bond_angstrom": 1.946}, "Zr": {"anions_around": 6.087, "median_bond_angstrom": 2.108}}, "largest_force_left_ev_angstrom": 0.044, "structure_from_learned_potential": {"lattice_angstrom": [[11.229, 0.0, 0.0], [0.0, 11.229, 0.0], [0.0, 0.0, 11.229]], "sites_fractional": [["O", 0.4773, 0.8761, 0.971], ["Ta", 0.9984, 0.4692, 0.0924], ["Zr", 0.2124, 0.0951, 0.357], ["Zr", 0.6254, 0.4854, 0.4691], ["O", 0.3683, 0.6476, 0.0061], ["O", 0.2293, 0.3579, 0.8363], ["O", 0.2045, 0.288, 0.3913], ["Zr", 0.1252, 0.3546, 0.5336], ["Ta", 0.8333, 0.4162, 0.6851], ["Zr", 0.2835, 0.6551, 0.1756], ["O", 0.6314, 0.1786, 0.8507], ["O", 0.4442, 0.769, 0.689], ["Zr", 0.7177, 0.0958, 0.6931], ["Zr", 0.3171, 0.1233, 0.6683], ["O", 0.9722, 0.5439, 0.2433], ["O", 0.8663, 0.0962, 0.0907], ["O", 0.1608, 0.7306, 0.0602], ["O", 0.4546, 0.308, 0.2853], ["Zr", 0.2616, 0.8294, 0.663], ["O", 0.6187, 0.8785, 0.2152], ["Zr", 0.0207, 0.1967, 0.1202], ["Ta", 0.3952, 0.4333, 0.692], ["O", 0.1538, 0.7572, 0.2845], ["O", 0.1096, 0.3485, 0.1722], ["O", 0.8078, 0.7939, 0.0252], ["O", 0.3772, 0.0948, 0.8472], ["O", 0.0227, 0.9096, 0.8784], ["O", 0.0799, 0.9782, 0.4305], ["O", 0.9904, 0.3448, 0.9569], ["Zr", 0.4492, 0.7246, 0.87], ["O", 0.5246, 0.5054, 0.6212], ["O", 0.1683, 0.983, 0.6835], ["Zr", 0.5692, 0.4349, 0.1903], ["O", 0.6222, 0.6841, 0.8904], ["O", 0.5906, 0.3141, 0.486], ["O", 0.1237, 0.1586, 0.9644], ["O", 0.9679, 0.2756, 0.4419], ["Zr", 0.3016, 0.1485, 0.0097], ["O", 0.7035, 0.8318, 0.614], ["O", 0.9647, 0.7374, 0.4113], ["O", 0.417, 0.7596, 0.2232], ["O", 0.5463, 0.0736, 0.2749], ["Zr", 0.8873, 0.4127, 0.3441], ["O", 0.8988, 0.3363, 0.1726], ["O", 0.318, 0.969, 0.303], ["O", 0.2707, 0.9625, 0.0581], ["Ta", 0.1134, 0.6433, 0.4097], ["O", 0.4735, 0.3859, 0.8662], ["O", 0.6814, 0.0033, 0.0164], ["Ta", 0.0755, 0.2769, 0.8283], ["O", 0.2223, 0.5406, 0.3128], ["O", 0.5188, 0.5536, 0.3398], ["Zr", 0.4412, 0.9418, 0.1825], ["O", 0.4651, 0.0887, 0.0635], ["O", 0.0254, 0.9165, 0.1053], ["O", 0.77, 0.2603, 0.6588], ["O", 0.2667, 0.4524, 0.5868], ["O", 0.1655, 0.2245, 0.654], ["O", 0.2538, 0.8116, 0.842], ["Zr", 0.2839, 0.3565, 0.235], ["O", 0.75, 0.4073, 0.8342], ["O", 0.0301, 0.106, 0.2726], ["O", 0.8737, 0.5558, 0.0091], ["O", 0.1545, 0.5169, 0.0378], ["O", 0.5178, 0.8294, 0.447], ["Zr", 0.868, 0.9523, 0.9775], ["Zr", 0.7143, 0.039, 0.2083], ["Zr", 0.5876, 0.7245, 0.3132], ["Zr", 0.015, 0.8839, 0.2914], ["O", 0.8232, 0.5888, 0.6815], ["O", 0.1962, 0.7111, 0.5365], ["Ta", 0.5438, 0.0257, 0.92], ["O", 0.2406, 0.1664, 0.1913], ["O", 0.3488, 0.1387, 0.4797], ["Ta", 0.1548, 0.8693, 0.984], ["O", 0.7574, 0.1646, 0.3351], ["Ta", 0.6217, 0.3392, 0.9254], ["O", 0.377, 0.9584, 0.612], ["O", 0.4202, 0.2678, 0.6703], ["O", 0.0307, 0.5028, 0.4681], ["Ta", 0.5448, 0.8871, 0.5975], ["O", 0.708, 0.6609, 0.4379], ["O", 0.9847, 0.1509, 0.7781], ["Zr", 0.8356, 0.7219, 0.5664], ["O", 0.3296, 0.3159, 0.0521], ["O", 0.5789, 0.9688, 0.7639], ["O", 0.9986, 0.3876, 0.7034], ["O", 0.3854, 0.4946, 0.1526], ["O", 0.9656, 0.8122, 0.6454], ["O", 0.6138, 0.2832, 0.0823], ["Zr", 0.9013, 0.1083, 0.4152], ["O", 0.6673, 0.6406, 0.1696], ["O", 0.8642, 0.0475, 0.5799], ["O", 0.8012, 0.4409, 0.5145], ["Zr", 0.3149, 0.4735, 0.9602], ["Zr", 0.5146, 0.1791, 0.4172], ["Ta", 0.7286, 0.6448, 0.0155], ["O", 0.8465, 0.9499, 0.3084], ["O", 0.5963, 0.0553, 0.5528], ["O", 0.3555, 0.5652, 0.7996], ["O", 0.7121, 0.4297, 0.3009], ["O", 0.6259, 0.4902, 0.0199], ["O", 0.8198, 0.9919, 0.8059], ["Zr", 0.9854, 0.9761, 0.7049]]}, "structure_after_r2scan": {"lattice_angstrom": [[10.991, -0.105, -0.009], [-0.105, 11.559, 0.044], [-0.009, 0.044, 11.153]], "sites_fractional": [["O", 0.4733, 0.872, 0.9527], ["Ta", 0.001, 0.4694, 0.0923], ["Zr", 0.2102, 0.0977, 0.3578], ["Zr", 0.6208, 0.4885, 0.4697], ["O", 0.3712, 0.6437, 0.0062], ["O", 0.2346, 0.3598, 0.832], ["O", 0.2055, 0.2873, 0.3944], ["Zr", 0.1228, 0.3498, 0.5356], ["Ta", 0.8364, 0.4213, 0.6872], ["Zr", 0.28, 0.6492, 0.1724], ["O", 0.6348, 0.1798, 0.8558], ["O", 0.4416, 0.7751, 0.6842], ["Zr", 0.7206, 0.1062, 0.6942], ["Zr", 0.3204, 0.1218, 0.6657], ["O", 0.9809, 0.5403, 0.2446], ["O", 0.8634, 0.0921, 0.0915], ["O", 0.1596, 0.729, 0.0571], ["O", 0.4641, 0.3109, 0.2853], ["Zr", 0.2574, 0.8334, 0.6605], ["O", 0.6114, 0.8782, 0.2126], ["Zr", 0.0046, 0.2068, 0.1147], ["Ta", 0.3931, 0.4259, 0.6953], ["O", 0.1481, 0.7471, 0.2824], ["O", 0.1161, 0.3462, 0.1667], ["O", 0.8092, 0.7889, 0.0089], ["O", 0.3762, 0.0954, 0.8496], ["O", 0.0247, 0.9184, 0.879], ["O", 0.0636, 0.9824, 0.4221], ["O", 0.988, 0.3434, 0.9576], ["Zr", 0.4471, 0.7178, 0.8625], ["O", 0.5263, 0.5002, 0.6261], ["O", 0.1692, 0.9873, 0.6785], ["Zr", 0.5707, 0.4355, 0.1898], ["O", 0.6202, 0.6757, 0.8855], ["O", 0.5945, 0.3193, 0.4876], ["O", 0.1259, 0.1662, 0.9711], ["O", 0.9583, 0.2775, 0.4446], ["Zr", 0.3076, 0.1502, 0.017], ["O", 0.7021, 0.8297, 0.6167], ["O", 0.961, 0.7299, 0.4147], ["O", 0.41, 0.7586, 0.2247], ["O", 0.5311, 0.0642, 0.2799], ["Zr", 0.889, 0.4163, 0.3503], ["O", 0.8955, 0.3425, 0.1739], ["O", 0.2922, 0.9563, 0.3101], ["O", 0.2678, 0.9626, 0.0605], ["Ta", 0.1162, 0.637, 0.4109], ["O", 0.4779, 0.3842, 0.867], ["O", 0.6805, 0.9955, 0.0129], ["Ta", 0.078, 0.2754, 0.8305], ["O", 0.227, 0.5407, 0.3176], ["O", 0.517, 0.5566, 0.3373], ["Zr", 0.424, 0.9387, 0.1948], ["O", 0.4678, 0.0768, 0.0656], ["O", 0.0209, 0.9069, 0.1101], ["O", 0.7729, 0.2683, 0.661], ["O", 0.2672, 0.4489, 0.5853], ["O", 0.1675, 0.2225, 0.6547], ["O", 0.248, 0.8107, 0.8395], ["Zr", 0.2875, 0.3525, 0.2379], ["O", 0.7559, 0.4086, 0.8381], ["O", 0.0335, 0.1325, 0.2727], ["O", 0.881, 0.5586, 0.0097], ["O", 0.1586, 0.518, 0.0373], ["O", 0.5205, 0.8375, 0.4403], ["Zr", 0.8654, 0.9499, 0.9774], ["Zr", 0.7019, 0.0335, 0.2056], ["Zr", 0.5851, 0.7245, 0.312], ["Zr", 0.009, 0.8704, 0.2963], ["O", 0.8334, 0.5907, 0.6895], ["O", 0.197, 0.7105, 0.5365], ["Ta", 0.5392, 0.0185, 0.9164], ["O", 0.2665, 0.1654, 0.2012], ["O", 0.3554, 0.1384, 0.4765], ["Ta", 0.1534, 0.8672, 0.9853], ["O", 0.7411, 0.1566, 0.3373], ["Ta", 0.6262, 0.3343, 0.9273], ["O", 0.3779, 0.9608, 0.6103], ["O", 0.4229, 0.2668, 0.6708], ["O", 0.0321, 0.4982, 0.4706], ["Ta", 0.547, 0.8935, 0.5923], ["O", 0.703, 0.6636, 0.4425], ["O", 0.9857, 0.1523, 0.7803], ["Zr", 0.8348, 0.7202, 0.5723], ["O", 0.3379, 0.3143, 0.0508], ["O", 0.5814, 0.9793, 0.7566], ["O", 0.0031, 0.3859, 0.7057], ["O", 0.3854, 0.4919, 0.1524], ["O", 0.9661, 0.8208, 0.6441], ["O", 0.6166, 0.2845, 0.0862], ["Zr", 0.8989, 0.1087, 0.4071], ["O", 0.6702, 0.6497, 0.1662], ["O", 0.8667, 0.0575, 0.5779], ["O", 0.8007, 0.4517, 0.5177], ["Zr", 0.3221, 0.4712, 0.962], ["Zr", 0.5282, 0.1822, 0.4157], ["Ta", 0.7304, 0.6416, 0.0113], ["O", 0.8438, 0.954, 0.3019], ["O", 0.6025, 0.0589, 0.5493], ["O", 0.359, 0.56, 0.8001], ["O", 0.7136, 0.437, 0.303], ["O", 0.6329, 0.4867, 0.022], ["O", 0.8197, 0.996, 0.8045], ["Zr", 0.9839, 0.9806, 0.7023]]}, "run_times": ["r²SCAN and HSE06 on the channel's crystal in our DFT code (8 atoms): 8 s on 16 vCPUs (Intel Xeon).", "melt, quench and vibrations of the glass with PET-MAD, 6 runs (104 atoms): 2,234 to 3,612 s each on 4 vCPUs (AMD EPYC).", "r²SCAN relaxation of the glass in our DFT code, 6 runs (104 atoms): 154 to 640 s each on 16 vCPUs (AMD EPYC, Intel Xeon).", "levels of the glass in our DFT code, once with HSE06 and twice with dielectric-dependent PBE0, 6 runs (104 atoms): 223 to 588 s each on 16 vCPUs (AMD EPYC, Intel Xeon).", "melt and quench of the insulator on the channel with PET-MAD, 10 runs (265 atoms): 1,071 to 1,588 s each on 16 vCPUs (AMD EPYC, Intel Xeon).", "r²SCAN relaxation of the stack in our DFT code, 10 runs (361 atoms): 168 to 583 s each on 16 vCPUs (Intel Xeon)."]}